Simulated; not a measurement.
{"material": "Os(0001) on Sr₂TiO₄(001) (K₂NiF₄ structure)", "family": "metal films on oxides and halides", "design": {"metal": "Os(0001)", "substrate": "Sr2TiO4(001)"}, "interface": "Os(0001) on Sr₂TiO₄(001) (K₂NiF₄ structure)", "metal_structure": "hcp", "model": "A clean film on a clean face, at 0 K. It is strained to a common cell with at least six of its atoms to a layer, and never to a smaller one or a multiple of that, even where the two lattices match, so it usually meets the face at many different sites. The work of adhesion is the work to part them, or twice the metal's surface energy if that is less. The contact angle follows from it by the Young–Dupré equation.", "method": "r²SCAN+rVV10 with PAW at 450 eV, in the DFT code. The learned potential PET-MAD searched for the face's reconstruction and the film's placing, and DFT relaxed the lowest that it found, with the ceramic's lower half held and the film's outer layers rigid. There is no dipole correction. Each material's crystal and surface energy, and an insulator's band edges, were calculated once beforehand, and aren't among this design's timed runs.", "check_against_measurements": {"summary": "The work of adhesion was compared with published wetting, mostly read at second hand (Harding 1970, Ogino 1973, Li 1992, Gladkikh 2015, and others). Nearly all is of liquid drops, whose works were divided by 0.78, the median ratio of the liquids' measured tensions to the calculated surface energies. On 46 pairs, changes were 0.73 J/m² off, against 0.84 for predicting none, but changes of substrate alone were no better than predicting none, and Fe, Co and Ni on silica came out about 1 J/m² too low. So the least change is supported only for a change of metal. A single contact angle, fitted to all pairs, does better, at 0.60. Pairs that reacted in the laboratory were left out, though some are allowed here, such as Ti on MgO. The angle was not scored, and the height and the barrier are unchecked. Three pairs that were found later, on Y₂O₃ and BaTiO₃, were missed by 0.4 to 0.6 J/m², and leave those figures nearly as they are. Only 16 of the listed crystals were compared, so the rest are unchecked, as are films of Sb, Bi and compounds.", "properties": {"work of adhesion": {"bar": "missed, with an error in a change of 0.73 J/m² where at most 0.45 was allowed, and 73% of signs right where 80% were needed", "least_change_taken_as_resolved": "0.8 J/m²"}}, "failed": {"a work of adhesion's change between two substrates": "an error in a change of 0.68 J/m², against a bar of 0.45 and 0.60 for predicting no change"}}, "warnings": ["There is no Hubbard U, and no spin unless the metal is a magnet, so electrons that pass to the oxide's cations are poorly described."], "caution": "Some of these results are doubtful; see the notes after them.", "work_of_adhesion_J_per_m2": 1.07, "work_to_part_J_per_m2": 1.07, "work_to_part_before_sides_relax_J_per_m2": 1.85, "work_to_part_by_PET_MAD_J_per_m2": 0.65, "given_back_as_sides_relax_J_per_m2": {"film": 0.41, "ceramic": 0.37}, "contact_angle_degrees": 135, "metal_surface_energy_J_per_m2": 3.64, "ceramic_surface_energy_mean_of_both_faces_J_per_m2": 0.91, "first_layer_above_highest_ceramic_atom_angstrom": 2.48, "first_layer_to_nearest_ceramic_atom": {"Os–O": {"least_angstrom": 1.83, "mean_angstrom": 3.45, "film_atoms": 12, "film_atoms_near_the_least": 1, "near_means_within_angstrom": 0.35}, "Os–Sr": {"least_angstrom": 3.28, "mean_angstrom": 3.61, "film_atoms": 12, "film_atoms_near_the_least": 5, "near_means_within_angstrom": 0.35}, "Os–Ti": {"least_angstrom": 4.68, "mean_angstrom": 5.34, "film_atoms": 12, "film_atoms_near_the_least": 1, "near_means_within_angstrom": 0.35}}, "in_the_top_angstrom_of_a_cell_of_the_bare_face": "1 O and 1 Sr", "area_angstrom2": 75.1, "film_principal_strains": [0.0035, -0.0343], "angle_as_laid_between_film_shortest_in_plane_bond_and_face_shortest_repeat_degrees": 14.0, "k_mesh": [5, 2, 1], "electron_barrier_with_HSE06_edges_eV": 1.6, "ceramic_HSE06_gap_on_its_mesh_eV": 3.54, "barrier_range_over_the_middle_atoms_eV": 1.52, "barrier_definition": "The bulk's HSE06 conduction edge, lined up on the electrostatic potential at the slab's middle atoms, less the slab's r²SCAN+rVV10 Fermi level. The range is the span of those atoms' line-ups. That span is between single sites of a thin, relaxed slab, and isn't the mean's error. In 173 test designs the innermost atoms alone moved the mean by at most about 0.25 eV.", "bulk_HSE06_and_r2SCAN_edges_seconds_on_16_CPUs": 85, "crystals": ["Sr₂TiO₄ is indexed in I4/mmm, with a = 3.875 Å, c = 12.558 Å, as DFT relaxed it. It started from the Crystallography Open Database's entry 1517788, which PET-MAD relaxed first."], "structure_relaxed_by_PET_MAD": {"cell_angstrom": [[3.875, 3.875, 0.0], [-7.75, 11.625, 0.0], [0.0, 0.0, 30.95]], "elements": ["O", "O", "O", "O", "O", "Sr", "Sr", "Sr", "Sr", "Sr", "Ti", "Ti", "Ti", "Ti", "Ti", "O", "O", "O", "O", "O", "O", "O", "O", "O", "O", "Sr", "Sr", "Sr", "Sr", "Sr", "O", "O", "O", "O", "O", "O", "O", "O", "O", "O", "Sr", "Sr", "Sr", "Sr", "Sr", "Ti", "Ti", "Ti", "Ti", "Ti", "O", "O", "O", "O", "O", "O", "O", "O", "O", "O", "Sr", "Sr", "Sr", "Sr", "Sr", "O", "O", "O", "O", "O", "Os", "Os", "Os", "Os", "Os", "Os", "Os", "Os", "Os", "Os", "Os", "Os", "Os", "Os", "Os", "Os", "Os", "Os", "Os", "Os", "Os", "Os", "Os", "Os", "Os", "Os", "Os", "Os", "Os", "Os", "Os", "Os", "Os", "Os", "Os", "Os", "Os", "Os", "Os", "Os", "Os", "Os", "Os", "Os", "Os", "Os", "Os", "Os"], "positions_angstrom": [[-3.874, 7.753, 5.5], [-3.874, 11.628, 5.5], [0.001, 0.003, 5.5], [0.001, 3.878, 5.5], [0.001, 7.753, 5.5], [-1.941, 9.684, 5.659], [-5.816, 9.684, 5.659], [-5.816, 13.558, 5.659], [1.934, 5.809, 5.659], [-1.941, 5.809, 5.659], [-3.876, 7.748, 7.447], [-3.876, 11.623, 7.447], [-3.876, 15.498, 7.447], [-0.001, 3.873, 7.447], [-0.001, 7.748, 7.447], [-1.939, 7.747, 7.456], [-1.939, 11.622, 7.456], [-5.814, 11.622, 7.456], [1.936, 3.872, 7.456], [-1.939, 3.872, 7.456], [-3.879, 9.686, 7.457], [-3.879, 13.561, 7.457], [-0.004, 1.936, 7.457], [-0.004, 5.811, 7.457], [-0.004, 9.686, 7.457], [-1.938, 9.687, 9.307], [-5.812, 9.687, 9.307], [1.938, 1.938, 9.307], [1.938, 5.812, 9.307], [-1.938, 5.812, 9.307], [-3.875, 7.75, 9.466], [-3.875, 11.625, 9.466], [0.0, 0.0, 9.466], [0.0, 3.875, 9.466], [0.0, 7.75, 9.466], [-1.836, 9.61, 11.809], [-5.81, 9.686, 11.775], [1.946, 1.94, 11.775], [1.864, 5.902, 11.809], [-1.939, 5.809, 11.799], [-3.933, 7.805, 11.956], [-3.881, 11.638, 11.953], [0.014, -0.01, 11.953], [0.061, 3.815, 11.957], [0.006, 7.751, 11.962], [-1.948, 9.698, 13.858], [-5.817, 9.697, 13.818], [1.948, 1.931, 13.82], [1.953, 5.799, 13.858], [-1.931, 5.816, 13.621], [-3.857, 9.675, 13.745], [-3.867, 13.566, 13.808], [-0.004, 1.944, 13.757], [-0.043, 5.823, 13.909], [0.064, 9.689, 13.935], [-1.918, 7.701, 13.906], [-1.926, 11.616, 13.764], [-5.802, 11.628, 13.8], [1.933, 3.888, 13.754], [-1.933, 3.932, 13.928], [-3.937, 7.81, 15.7], [-3.882, 11.634, 15.722], [3.893, 3.866, 15.722], [0.062, 3.81, 15.707], [0.009, 7.751, 15.701], [-1.989, 9.721, 15.726], [-5.76, 9.669, 15.707], [-5.842, 13.602, 15.707], [1.985, 5.768, 15.728], [-1.864, 5.871, 16.282], [0.856, 14.95, 18.975], [-1.131, 13.063, 18.952], [1.47, 12.33, 18.962], [-0.402, 10.495, 18.973], [2.003, 9.729, 18.125], [4.578, 9.216, 18.972], [0.152, 7.887, 18.961], [2.724, 7.318, 18.982], [5.318, 6.616, 18.956], [3.34, 4.706, 18.977], [-1.778, 15.659, 18.965], [-3.727, 13.696, 18.966], [-0.686, 14.556, 21.074], [-2.624, 12.612, 21.077], [-0.038, 11.978, 21.07], [1.904, 13.899, 21.103], [0.622, 9.396, 21.12], [3.17, 8.762, 21.103], [2.529, 11.305, 21.122], [1.239, 6.81, 21.101], [3.834, 6.17, 21.095], [5.755, 8.096, 21.084], [-3.283, 15.21, 21.07], [-1.337, 17.144, 21.078], [0.809, 14.993, 23.294], [-1.129, 13.056, 23.294], [1.455, 12.41, 23.294], [-0.483, 10.473, 23.294], [2.1, 9.827, 23.294], [4.684, 9.181, 23.294], [0.163, 7.889, 23.294], [2.746, 7.244, 23.294], [5.33, 6.598, 23.294], [3.392, 4.66, 23.294], [-1.774, 15.639, 23.294], [-3.712, 13.702, 23.294], [-0.698, 14.563, 25.45], [-2.636, 12.625, 25.45], [-0.052, 11.98, 25.45], [1.885, 13.917, 25.45], [0.594, 9.396, 25.45], [3.177, 8.75, 25.45], [2.531, 11.334, 25.45], [1.239, 6.813, 25.45], [3.823, 6.167, 25.45], [5.76, 8.105, 25.45], [-3.281, 15.209, 25.45], [-1.344, 17.146, 25.45]]}, "structure_relaxed_by_DFT": {"cell_angstrom": [[3.875, 3.875, 0.0], [-7.75, 11.625, 0.0], [0.0, 0.0, 30.95]], "elements": ["O", "O", "O", "O", "O", "Sr", "Sr", "Sr", "Sr", "Sr", "Ti", "Ti", "Ti", "Ti", "Ti", "O", "O", "O", "O", "O", "O", "O", "O", "O", "O", "Sr", "Sr", "Sr", "Sr", "Sr", "O", "O", "O", "O", "O", "O", "O", "O", "O", "O", "Sr", "Sr", "Sr", "Sr", "Sr", "Ti", "Ti", "Ti", "Ti", "Ti", "O", "O", "O", "O", "O", "O", "O", "O", "O", "O", "Sr", "Sr", "Sr", "Sr", "Sr", "O", "O", "O", "O", "O", "Os", "Os", "Os", "Os", "Os", "Os", "Os", "Os", "Os", "Os", "Os", "Os", "Os", "Os", "Os", "Os", "Os", "Os", "Os", "Os", "Os", "Os", "Os", "Os", "Os", "Os", "Os", "Os", "Os", "Os", "Os", "Os", "Os", "Os", "Os", "Os", "Os", "Os", "Os", "Os", "Os", "Os", "Os", "Os", "Os", "Os", "Os", "Os"], "positions_angstrom": [[-3.874, 7.753, 5.5], [-3.874, 11.628, 5.5], [0.001, 0.003, 5.5], [0.001, 3.878, 5.5], [0.001, 7.753, 5.5], [-1.941, 9.684, 5.659], [-5.816, 9.684, 5.659], [-5.816, 13.558, 5.659], [1.934, 5.809, 5.659], [-1.941, 5.809, 5.659], [-3.876, 7.748, 7.447], [-3.876, 11.623, 7.447], [-3.876, 15.498, 7.447], [-0.001, 3.873, 7.447], [-0.001, 7.748, 7.447], [-1.939, 7.747, 7.456], [-1.939, 11.622, 7.456], [-5.814, 11.622, 7.456], [1.936, 3.872, 7.456], [-1.939, 3.872, 7.456], [-3.879, 9.686, 7.457], [-3.879, 13.561, 7.457], [-0.004, 1.936, 7.457], [-0.004, 5.811, 7.457], [-0.004, 9.686, 7.457], [-1.938, 9.687, 9.307], [-5.812, 9.687, 9.307], [1.938, 1.938, 9.307], [1.938, 5.812, 9.307], [-1.938, 5.812, 9.307], [-3.875, 7.75, 9.466], [-3.875, 11.625, 9.466], [0.0, 0.0, 9.466], [0.0, 3.875, 9.466], [0.0, 7.75, 9.466], [-1.833, 9.609, 11.796], [-5.804, 9.682, 11.754], [1.937, 1.943, 11.753], [1.861, 5.914, 11.794], [-1.943, 5.805, 11.757], [-3.931, 7.811, 11.929], [-3.88, 11.642, 11.93], [0.019, -0.008, 11.929], [0.064, 3.817, 11.928], [0.007, 7.754, 11.929], [-1.94, 9.701, 13.83], [-5.811, 9.7, 13.791], [1.953, 1.936, 13.789], [1.955, 5.808, 13.828], [-1.928, 5.818, 13.571], [-3.855, 9.684, 13.726], [-3.866, 13.568, 13.767], [-0.005, 1.95, 13.742], [-0.049, 5.825, 13.874], [0.069, 9.69, 13.912], [-1.921, 7.697, 13.875], [-1.922, 11.616, 13.748], [-5.804, 11.631, 13.765], [1.938, 3.891, 13.724], [-1.931, 3.94, 13.91], [-3.924, 7.825, 15.655], [-3.876, 11.637, 15.666], [3.888, 3.873, 15.663], [0.081, 3.823, 15.657], [0.012, 7.755, 15.656], [-1.976, 9.69, 15.7], [-5.766, 9.672, 15.681], [-5.829, 13.605, 15.68], [1.952, 5.769, 15.698], [-1.83, 5.9, 16.416], [0.817, 14.956, 18.961], [-1.139, 13.047, 18.938], [1.448, 12.359, 18.947], [-0.443, 10.494, 18.956], [1.987, 9.716, 18.247], [4.617, 9.2, 18.95], [0.174, 7.89, 18.927], [2.73, 7.28, 18.957], [5.313, 6.587, 18.94], [3.347, 4.669, 18.968], [-1.793, 15.633, 18.956], [-3.728, 13.704, 18.959], [-0.699, 14.55, 21.064], [-2.643, 12.602, 21.064], [-0.043, 11.958, 21.046], [1.886, 13.9, 21.062], [0.595, 9.374, 21.103], [3.153, 8.754, 21.079], [2.526, 11.306, 21.099], [1.219, 6.81, 21.074], [3.817, 6.157, 21.067], [5.746, 8.092, 21.056], [-3.294, 15.2, 21.061], [-1.35, 17.131, 21.059], [0.794, 14.986, 23.232], [-1.144, 13.049, 23.232], [1.44, 12.403, 23.232], [-0.498, 10.466, 23.232], [2.086, 9.82, 23.232], [4.669, 9.174, 23.232], [0.148, 7.882, 23.232], [2.731, 7.237, 23.232], [5.315, 6.591, 23.232], [3.377, 4.653, 23.232], [-1.789, 15.632, 23.232], [-3.727, 13.695, 23.232], [-0.713, 14.556, 25.387], [-2.65, 12.618, 25.387], [-0.067, 11.973, 25.387], [1.87, 13.91, 25.387], [0.579, 9.389, 25.387], [3.162, 8.744, 25.387], [2.516, 11.327, 25.387], [1.224, 6.806, 25.387], [3.808, 6.16, 25.387], [5.745, 8.098, 25.387], [-3.296, 15.202, 25.387], [-1.359, 17.139, 25.387]]}, "notes_on_the_results": {"warnings": ["This interface has reacted: the film has pulled 1 O out of place, breaking each one's shortest bond to the ceramic. So these works are not those of an intact interface.", "The ceramic's top, from which the height is taken, is at its highest O, and 0.69 Å above the bare face's. Of the atoms in its outer 1 Å, 1 of 5 O has risen by 0.69 Å and 5 of 5 Sr have risen by 0.10 to 0.11 Å. The rest have kept their heights within 0.1 Å."]}, "run_times": ["search of a film's placings with PET-MAD (118 atoms): 102 s on 16 vCPUs (AMD EPYC).", "r²SCAN+rVV10 relaxation of a slab, 5 runs (48 to 118 atoms): 103 to 453 s each on 16 vCPUs (AMD EPYC).", "r²SCAN+rVV10 levels of a slab (118 atoms): 98 s on 16 vCPUs (Intel Xeon)."]}